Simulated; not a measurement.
{"formula": "Sc4PdAgZn2", "space_group": "R-3m", "property": "plasma frequency and Fermi velocity", "method": {"name": "r²SCAN", "program": "The DFT code and BoltzTraP2 26.3.1", "known_error": "In our tests on 28 metals, its plasma frequencies missed the measured ones by 13% in the median and were mostly too high, most of all in the magnets Fe and FeSn, at 1.7 and 2.6 times the measured."}, "notes": ["BoltzTraP2 interpolated the bands from 396 irreducible k-points. The sums over the Fermi surface are at 300 K, without spin–orbit coupling. The plasma frequency is Drude's, unscreened. All electrons are taken to have one mean free path λ, which isn't calculated. Correlations that make electrons heavier are left out."], "structure": {"cell": {"a": 4.735, "c": 23.153}, "sites": [["Sc", "6c", 0, 0, 0.1219], ["Sc", "6c", 0, 0, 0.3724], ["Pd", "3a", 0, 0, 0], ["Ag", "3b", 0, 0, 0.5], ["Zn", "6c", 0, 0, 0.2478]], "relaxed_in": "r²SCAN", "starting_structure": "a calculated one from the Alexandria database"}, "values": {"plasma_frequency_eV": 4.76, "rms_fermi_velocity_1e5_m_per_s": 5.12, "resistivity_times_mean_free_path_1e-16_ohm_m2": 11.4, "lowest_plasma_frequency_eV": 4.68, "highest_plasma_frequency_eV": 4.8, "resistivity_times_mean_free_path_along_best_axis_1e-16_ohm_m2": 11.3, "resistivity_times_mean_free_path_along_worst_axis_1e-16_ohm_m2": 11.7}, "ground_state": {"method": "r²SCAN", "program": "dft", "energy_above_hull_meV_per_atom": 14, "magnetic_order": "none"}, "notes_on_the_results": {"notes": ["The plasma frequency is 4.80 eV in the ab plane and 4.68 along c, with a root mean square of 4.76. On their own k-mesh, these sums have 0.62 states per eV and atom at the Fermi level.", "The resistivity times λ is 11.3 × 10⁻¹⁶ Ω m² in the ab plane and 11.7 along c, with a harmonic mean of 11.4."]}, "run_times": {"this_property": ["r²SCAN single point with band energies, 2 runs (8 atoms, 338 k-points): 16 s (bands at 58 k-points) and 22 s (bands at 144 k-points) on 4 vCPUs (AMD EPYC).", "r²SCAN single point with band energies, 3 runs (8 atoms, 338 k-points): from 14 s to 18 s (both of those: bands at 320 k-points) on 16 vCPUs, summing to 47 s.", "BoltzTraP2, band interpolation and Boltzmann transport, 3 runs (8 atoms, 7 bands): from 5 s (144 irreducible k-points) to 7 s (396 irreducible k-points) on 4 vCPUs (AMD EPYC), summing to 18 s.", "Together these used 16 vCPU-minutes."]}}